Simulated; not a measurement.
{"formula": "Mg2In", "space_group": "P-1", "property": "Bader charges", "method": {"name": "r²SCAN, with Bader's analysis of the density", "program": "our DFT code", "known_error": "In our tests on over 100 crystals, our DFT code's and VASP's mean charges of an element differed by 0.01 e in the median, and by about 0.3 e at most, in perchlorates, where our DFT code's match a calculation with all the electrons."}, "notes": ["Sites are numbered by element in the order of the structure's list, and are given only where an element's atoms differ by 0.05 e or more.", "A Bader charge is not an oxidation state: in a salt it's usually smaller, and in an alloy it also counts how the atoms share the space.", "Our own script averages the atoms' charges, and gives any maximum of the density on a bond between two like atoms of a non-metal or metalloid to those atoms.", "Electrons between the atoms, as in an electride, count as an atom's unless the density has a maximum there.", "The remaining notes are on the crystal's structure and ground state.", "The crystal's structure is within 0.1 Å of space group C2/m."], "structure": {"cell": {"a": 4.478, "b": 5.446, "c": 6.335, "alpha": 105.37, "beta": 90.35, "gamma": 114.11}, "sites": [["Mg", "1a", 0, 0, 0], ["Mg", "1b", 0, 0, 0.5], ["Mg", "2i", 0.3302, 0.6613, 0.1746], ["In", "2i", 0.3399, 0.678, 0.6828]], "relaxed_in": "r²SCAN", "starting_structure": "a calculated one from the Alexandria database"}, "values": {"mean_charges_e": {"Mg": 1.23, "In": -2.46}, "charges_of_unlike_sites_e": {"Mg1": 1.08, "Mg2": 1.25, "Mg3": 1.3}, "mean_basin_volumes_Å3": {"Mg": 10.0, "In": 47.4}}, "ground_state": {"method": "r²SCAN", "program": "our DFT code", "energy_above_hull_meV_per_atom": 20, "magnetic_order": "none"}, "notes_on_the_results": {"notes": ["The remaining notes are on the crystal's structure and ground state.", "The crystal lies 20 meV per atom above another structure of this formula, one from the Materials Project in space group P-62m."]}, "run_times": {"this_property": ["Our DFT code, r²SCAN single point with Bader charges (6 atoms, 693 k-points): 16 s on 16 vCPUs (Intel Xeon)."]}}